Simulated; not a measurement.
{"formula": "Mn2Nb3VO12", "space_group": "Pc", "property": "orbital make-up of the electronic states", "method": {"name": "r²SCAN+U (U = 1.7 eV on Mn and 1 eV on V), with Löwdin's projections of the states", "program": "our DFT code", "known_error": "In our tests on eleven compounds of Cr to Ni, VASP's U, which acts on other orbitals than our DFT code's, gave the d states 1 to 9 points more of the valence edge, in one made the lowest empty state another band's, and moved the d states' centre up by up to 0.4 eV and the anion's p down by up to 0.6 in the five where those were compared, while another choice of orbitals often changes a share by 10 to 60% of itself."}, "notes": ["Our DFT code projects the states on free atoms' orbitals, made orthogonal by Löwdin's method, and our own script averages over energy, so counts and shares are approximate.", "A shell's centre is the mean energy of the middle 80% of its filled states, over all its element's atoms, and its marks are the means around their 10% and 90% points. Its count includes its share of the bonds, so a formally empty shell has one too.", "What a shell has below the lowest energy that is counted, as in the 2s bands of N, O and F, is left out, so its count can be short.", "Energies are from the valence-band top, and states are counted down to −12 eV. A shell may have gaps between its marks, so its centre is a mean and needn't be a level. Weight in a distant band can pull a mark far out, and the centre too.", "The U lowers the filled states of the shell that it acts on and raises the empty ones, so these figures depend on its size.", "The shares of the highest filled and the lowest empty state are means over any states that are degenerate with them. Those within 0.3 eV can differ, since a flatter band nearby can outweigh that state.", "The rest of the states lies in shells that aren't named, such as most elements' outer s, or in no orbital, as between the atoms. Most metals' empty p shells aren't projected on, so their neighbours' counts and shares take in part of that weight.", "The remaining notes are on the crystal's structure and ground state.", "In our tests on oxides of divalent Mn or Ni, the gap in r²SCAN with a U was mostly too narrow, by up to 1.8 eV.", "r²SCAN+U can choose the wrong magnetic order, or give one to a crystal that really has none."], "caution": "The crystal's structure or ground state is in some doubt; see the notes after the results.", "values": {"filled_shells": {"Mn 3d": {"electrons_per_atom": 5.1, "centre_eV": -2.34, "lower_mark_eV": -5.1, "upper_mark_eV": -0.3}, "Nb 4d": {"electrons_per_atom": 2.5, "centre_eV": -4.8, "lower_mark_eV": -6.2, "upper_mark_eV": -2.3}, "V 3d": {"electrons_per_atom": 2.8, "centre_eV": -4.51, "lower_mark_eV": -6.0, "upper_mark_eV": -1.8}, "O 2p": {"electrons_per_atom": 4.9, "centre_eV": -3.67, "lower_mark_eV": -5.9, "upper_mark_eV": -1.8}}, "shares_within_0.3_eV_of_the_valence_band_top_percent": {"Mn 3d": 52, "O 2p": 35, "Nb 4d": 7, "V 3d": 2, "the rest": 4}, "shares_within_0.3_eV_of_the_conduction_band_bottom_percent": {"V 3d": 71, "O 2p": 22, "Nb 4d": 3, "Mn 3d": 2, "the rest": 3}, "shares_of_the_highest_filled_state_percent": {"Mn 3d": 51, "O 2p": 38, "Nb 4d": 6, "the rest": 4}, "shares_of_the_lowest_empty_state_percent": {"V 3d": 73, "O 2p": 19, "Nb 4d": 3, "Mn 3d": 1, "the rest": 3}, "other_spins_edge_below_the_valence_band_top_eV": 0.01, "other_spins_edge_above_the_conduction_band_bottom_eV": 0.33, "top_and_bottom_have_opposite_spins": false}, "structure": {"cell": {"a": 14.296, "b": 5.731, "c": 5.009, "beta": 90.3}, "sites": [["Mn", "2a", 0, 0.1811, 0], ["Mn", "2a", 0.4871, 0.3173, 0.4928], ["Nb", "2a", 0.322, 0.1892, 0.9837], ["Nb", "2a", 0.6542, 0.1863, 1.0027], ["Nb", "2a", 0.8341, 0.3136, 0.5057], ["V", "2a", 0.1526, 0.3258, 0.4946], ["O", "2a", 0.0788, 0.1333, 0.3556], ["O", "2a", 0.0913, 0.4016, 0.7906], ["O", "2a", 0.2305, 0.3731, 0.1659], ["O", "2a", 0.2394, 0.1388, 0.6437], ["O", "2a", 0.3871, 0.0957, 0.2998], ["O", "2a", 0.4057, 0.3878, 0.838], ["O", "2a", 0.5727, 0.3861, 0.1516], ["O", "2a", 0.5903, 0.0991, 0.681], ["O", "2a", 0.7392, 0.1247, 0.3301], ["O", "2a", 0.7503, 0.376, 0.83], ["O", "2a", 0.8984, 0.3999, 0.1851], ["O", "2a", 0.9166, 0.1125, 0.6572]], "relaxed_in": "r²SCAN+U (U = 1.7 eV on Mn and 1 eV on V)", "starting_structure": "a calculated one from the Open Quantum Materials Database"}, "ground_state": {"method": "r²SCAN+U", "program": "our DFT code", "energy_above_hull_meV_per_atom": 9, "magnetic_order": "ferrimagnetic", "kind_of_order_is_decided_in_this_method": false}, "notes_on_the_results": {"notes": ["The remaining notes are on the crystal's structure and ground state.", "The magnetic order is undecided, since the lowest states are too close to rank with confidence.", "The gap depends on the order: in r²SCAN+U and on the same k-points, another state, with opposed spins and no net moment, has a gap that is 0.10 eV narrower."]}, "run_times": {"this_property": ["Our DFT code, r²SCAN+U single point with density of states (36 atoms, 75 k-points, 440-point k-mesh for the density of states, spin-polarised): 18 min on 16 vCPUs (Intel Xeon)."]}}